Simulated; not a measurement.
{"formula": "Li7Fe5O12", "space_group": "C2", "property": "effective masses", "method": {"name": "r²SCAN+U without spin–orbit coupling or phonons, as the bare bands' conductivity masses, averaged over each edge's carriers at 300 K", "program": "The DFT code and BoltzTraP2 26.3.1"}, "notes": ["A carrier's mass is the harmonic mean over directions.", "The distance to the next band is the least at one k-point, among the states within 0.1 eV of the edge.", "The moments are held in their order, which a real crystal may have lost at 300 K. Another order, even of nearly the same energy, can halve or double a heavy mass.", "Values are capped at 50 mₑ. A heavier mass is only rough, and the interpolation's noise can make it far too light.", "These masses can depend strongly on the U, and with the same U two codes differed by a quarter in one of our tests. Real carriers in such a crystal may hop as small polarons, which are left out.", "The remaining notes are on the crystal's structure and ground state.", "In our tests on oxides, the gap in r²SCAN with a U missed measured ones by 0.5 eV on average, and was about as often too wide as too narrow.", "r²SCAN+U can choose the wrong magnetic order, or give one to a crystal that really has none."], "caution": "Some of these results are doubtful; see the notes after them.", "values": {"electron_mass_mₑ": 7.9, "electron_masses_by_direction_mₑ": {"along b": 3.4, "at 2° from the normal to the ab plane": 14, "at 2° from a": "over 50"}, "electron_density_of_states_mass_mₑ": 7.3, "effective_density_of_conduction_states_at_300_K_per_cm3": 4.9e+20, "distance_to_the_next_conduction_band_of_its_spin_eV": 0.16, "hole_mass_mₑ": 6.8, "hole_masses_by_direction_mₑ": {"at 2° from [101]": 4.5, "along b": 7.4, "at 20° from a": 12}, "hole_density_of_states_mass_mₑ": 8.2, "effective_density_of_valence_states_at_300_K_per_cm3": 5.9e+20, "distance_to_the_next_valence_band_of_its_spin_eV": 0.02}, "structure": {"cell": {"a": 5.165, "b": 8.584, "c": 9.481, "beta": 98.09}, "sites": [["Li", "2a", 0, 0, 0], ["Li", "2a", 0, 0.3263, 0], ["Li", "2b", 0, 0.4939, 0.5], ["Li", "4c", 0.2405, 0.6594, 0.7512], ["Li", "4c", 0.2408, 0.8339, 0.2411], ["Fe", "2a", 0, 0.6708, 0], ["Fe", "2b", 0, 0.1661, 0.5], ["Fe", "2b", 0, 0.822, 0.5], ["Fe", "4c", 0.2449, 0.4923, 0.2441], ["O", "4c", 0.0961, 0.9946, 0.3685], ["O", "4c", 0.098, 0.5113, 0.8764], ["O", "4c", 0.121, 0.8262, 0.8806], ["O", "4c", 0.1414, 0.3273, 0.3776], ["O", "4c", 0.1443, 0.6601, 0.3817], ["O", "4c", 0.1716, 0.1619, 0.8881]], "relaxed_in": "r²SCAN+U (U = 2.5 eV on Fe)", "starting_structure": "a calculated one from the Materials Project"}, "ground_state": {"method": "r²SCAN+U", "program": "dft", "energy_above_hull_meV_per_atom": 16, "magnetic_order": "antiferromagnetic", "kind_of_order_is_decided_in_this_method": false}, "notes_on_the_results": {"notes": ["Electrons: 3.37 mₑ along b, 14.5 at 2° from the normal to the ab plane and 62 at 2° from a, with a harmonic mean of 7.86. Their density-of-states mass, with all bands and valleys, is 7.30 mₑ. At the edge's own wavevector, the next band of its spin lies 0.29 eV higher. Among the states within 0.1 eV of the edge, that vertical distance falls to about 0.16 eV.", "The gap of these bands, 0.84 eV, is well under HSE06's, 1.69, but HSE06 can overstate the gaps of such compounds, so either may be the nearer.", "The magnetic cell is twice as large as the crystal's primitive cell. That folds the bands, so the next band can be the same one, brought from another wavevector.", "The remaining notes are on the crystal's structure and ground state.", "The magnetic order is undecided, since the lowest states are too close to rank with confidence."], "on_the_method": {"known_error": "We have no test on magnets or on bands as narrow as its electrons' and holes', whose masses depend strongly on the functional and the U, and whose real carriers often hop as small polarons."}}, "run_times": {"this_property": ["r²SCAN+U single point with band energies, 6 runs (48 atoms, 96 k-points, spin-polarised): from 49 s (bands at 1 k-point) to 9.5 min (bands at 320 k-points) on 16 vCPUs (Intel Xeon), summing to 31 min.", "BoltzTraP2, band interpolation and Boltzmann transport (48 atoms, 16 bands, 388 irreducible k-points): 6 s on 4 vCPUs (Intel Xeon).", "Together these used 8.3 vCPU-hours."]}}